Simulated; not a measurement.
{"formula": "Zn3InGa3", "space_group": "P6_3/mmc", "property": "Bader charges", "method": {"name": "r²SCAN, with Bader's analysis of the density", "program": "our DFT code", "known_error": "In our tests on over 100 crystals, our DFT code's and VASP's mean charges of an element differed by 0.01 e in the median, and by about 0.3 e at most, in perchlorates, where our DFT code's match a calculation with all the electrons."}, "notes": ["A Bader charge is not an oxidation state: in a salt it's usually smaller, and in an alloy it also counts how the atoms share the space.", "Our own script averages the atoms' charges, and gives any maximum of the density on a bond between two like atoms of a non-metal or metalloid to those atoms.", "Electrons between the atoms, as in an electride, count as an atom's unless the density has a maximum there."], "values": {"mean_charges_e": {"Zn": -0.05, "In": 0.25, "Ga": -0.03}, "mean_basin_volumes_Å3": {"Zn": 16.4, "In": 22.1, "Ga": 18.6}}, "structure": {"cell": {"a": 7.88, "c": 4.736}, "sites": [["Zn", "6h", 0.5459, 0.0918, 0.25], ["In", "2c", "1/3", "2/3", 0.25], ["Ga", "6h", 0.8857, 0.7714, 0.25]], "relaxed_in": "r²SCAN", "starting_structure": "a calculated one from the Alexandria database"}, "ground_state": {"method": "r²SCAN", "program": "our DFT code", "energy_above_hull_meV_per_atom": 91, "magnetic_order": "none"}, "run_times": {"this_property": ["Our DFT code, r²SCAN single point with Bader charges (14 atoms, 539 k-points): 41 s on 4 vCPUs (AMD EPYC)."]}}